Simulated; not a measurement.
{"formula": "BaAg2SnTeS3", "space_group": "P1", "property": "piezoelectric response", "method": {"name": "r²SCAN+rVV10, from the Berry phases and stresses of strained cells, the Born charges and the vibrations at Γ, at 0 K, with the response to a field in r²SCAN", "program": "dft", "known_error": "In our tests of r²SCAN on three crystals like wurtzite, d₃₃ was 2 to 20% from the measured one, and a soft crystal's coefficients, or those whose electrons' and atoms' parts largely cancel, can be much further off."}, "notes": ["The coefficients are the independent ones of one domain, in Voigt's notation, with x along a and y in the plane of a and b. e is for a held strain, and d for a free crystal. Both change sign in the inverted crystal.", "The values leave out spin–orbit coupling.", "The remaining notes are on the crystal's structure and ground state.", "r²SCAN+rVV10 puts Cu's and Ag's filled d levels too high, so such a compound's gap is typically 0.6 to 1.1 eV too narrow, and can close."], "structure": {"cell": {"a": 6.389, "b": 6.461, "c": 6.669, "alpha": 112.55, "beta": 114.4, "gamma": 99.25}, "sites": [["Ag", "1a", 0, 0, 0], ["Ag", "1a", 0.3959, 0.3337, 0.018], ["Ba", "1a", 0.2113, 0.6538, 0.5408], ["Sn", "1a", 0.661, 0.1116, 0.4729], ["Te", "1a", 0.0372, 0.5102, 0.9189], ["S", "1a", 0.2908, 0.143, 0.4709], ["S", "1a", 0.6545, 0.1035, 0.1055], ["S", "1a", 0.7195, 0.7677, 0.5132]], "relaxed_in": "r²SCAN+rVV10", "starting_structure": "a calculated one from the Open Quantum Materials Database"}, "values": {"largest_longitudinal_e_C_per_m2": 0.78, "largest_longitudinal_d_pC_per_N": 26.0, "largest_shear_d_pC_per_N": 61.2, "size_of_hydrostatic_d_pC_per_N": 15.8, "largest_longitudinal_g_mV_m_per_N": 154, "largest_thickness_coupling_k2_percent": 6.6, "largest_shear_thickness_coupling_k2_percent": 13.1, "largest_clamped_film_e31f_C_per_m2": 0.99, "largest_harvesting_figure_GPa": 5.7, "e_C_per_m2": {"e11": -0.49, "e12": -0.09, "e13": -0.25, "e14": 0.1, "e15": 0.04, "e16": 0.07, "e21": 0.02, "e22": -0.48, "e23": 0.17, "e24": 0.09, "e25": 0.07, "e26": 0.29, "e31": 0.39, "e32": 0.12, "e33": 0.76, "e34": -0.05, "e35": 0.19, "e36": 0.39}, "d_pC_per_N": {"d11": -13.2, "d12": 7.7, "d13": -3.6, "d14": 4.7, "d15": 10.0, "d16": 5.5, "d21": 7.4, "d22": -18.3, "d23": 8.5, "d24": 0.3, "d25": 14.0, "d26": 23.3, "d31": 7.5, "d32": -8.5, "d33": 13.7, "d34": -4.7, "d35": 23.7, "d36": 38.3}}, "ground_state": {"method": "r²SCAN+rVV10", "program": "dft", "energy_above_hull_meV_per_atom": 56, "magnetic_order": "none"}, "notes_on_the_results": {"notes": ["Elastic constants, with the atoms free and no field: C₁₁ = 47.6, C₁₂ = 25.8, C₁₃ = 20.5, C₂₂ = 46.5, C₂₃ = 27.3, C₃₃ = 60.8, C₄₄ = 17.7, C₅₅ = 14.8 and C₆₆ = 15.4 GPa, among others.", "The longitudinal e is largest in size along (x, y, z) = (0.16, 0.16, 0.98), at +0.78 C/m². Of that, −0.14 comes from the electrons with the atoms held, and +0.92 from the atoms' shifts, to which the vibration at 26 cm⁻¹ (83% Ag, by kinetic energy) gives +0.78.", "A plate's most nearly longitudinal thickness vibration has a coupling k² of up to 6.6%, with the plate's normal along (x, y, z) = (−0.92, −0.11, 0.37). Along it, the static permittivity with the cell held is 13.2, and the stiffness against stretching is 40 GPa. A shear thickness vibration's k² is up to 13.1%, with the normal along (x, y, z) = (0.28, 0.84, 0.46). Its motion is along (x, y, z) = (0.95, −0.31, 0.01), with an e of 0.49 C/m² in size and a stiffness at zero field of 9.9 GPa. The static permittivity along that normal is 18.0.", "In a film that its substrate holds in the plane, the transverse coefficient e₃₁,f, which is the charge on its faces for a stretch in the plane, is up to 0.99 C/m² in size, with the film's normal along (x, y, z) = (0.40, 0.52, 0.75). With that normal, e₃₁,f is −0.99 C/m² for a stretch along (x, y, z) = (−0.69, 0.71, −0.13), against +0.08 for one across that. Of the −0.99, +0.23 comes from the electrons with the atoms held, and −1.22 from the atoms' shifts. The harvesting figure e₃₁,f²/ε is up to 5.7 GPa, with the normal along (x, y, z) = (0.59, 0.62, 0.52), where e₃₁,f is 0.92 C/m² in size and the film's relative permittivity is 17.0.", "In size, the largest longitudinal d is 26.0 pC/N, along (x, y, z) = (−0.33, 0.91, 0.26). The largest voltage coefficient g of a plate with electrodes on its faces, which is d over the free crystal's permittivity, both along its normal, is 154 mV m/N, along (x, y, z) = (−0.28, 0.96, 0.04). The largest shear coefficient of any cut is 61.2 pC/N in size, with the field along (x, y, z) = (0.07, 0.73, 0.68), and the shear in a plane that contains the field. The hydrostatic coefficient, which is the polarisation that an equal pressure on all sides gives, is 15.8 pC/N in size."]}, "run_times": {"this_property": ["r²SCAN+rVV10 finite-difference Γ-point phonons with their ground state, 2 runs (8 atoms): 5.6 min (5×5×5 k-mesh) and 7.1 min (448 k-points) on 16 vCPUs.", "r²SCAN DFPT permittivity and Born charges with their ground state (8 atoms, 5×5×5 k-mesh, further k-points of its own for the field's response): 69 s on 16 vCPUs (Intel Xeon).", "r²SCAN+rVV10 single point with Berry-phase polarisation, 13 runs (8 atoms, 7×7×7 k-mesh): 13 to 24 s each on 16 vCPUs (AMD EPYC), summing to 3.5 min.", "Together these used 4.6 vCPU-hours."]}}